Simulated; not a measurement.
{"formula": "C8H24MnN2Se10Sn4", "space_group": "I-4", "property": "orbital make-up of the electronic states", "method": {"name": "r²SCAN+rVV10, with Löwdin's projections of the states", "program": "our DFT code", "known_error": "In our tests on 61 crystals, our DFT code and VASP agreed within 0.05 eV on a centre and 1 point on a share nine times in ten, but another choice of orbitals often changes a share by 10 to 60% of itself, and typically moves a centre by 0.1 eV, or by 0.3 for an early metal's d and 0.7 for a metal's p."}, "notes": ["Our DFT code projects the states on free atoms' orbitals, made orthogonal by Löwdin's method, and our own script averages over energy, so counts and shares are approximate.", "A shell's centre is the mean energy of the middle 80% of its filled states, over all its element's atoms, and its marks are the means around their 10% and 90% points. Its count includes its share of the bonds, so a formally empty shell has one too.", "Energies are from the valence-band top, and states are counted down to −12 eV, or −17 for Sn 5s. A shell may have gaps between its marks, so its centre is a mean and needn't be a level. Weight in a distant band can pull a mark far out, and the centre too.", "The shares of the highest filled and the lowest empty state are means over any states that are degenerate with them. Those within 0.3 eV can differ, since a flatter band nearby can outweigh that state.", "The rest of the states lies in shells that aren't named, such as most elements' outer s, or in no orbital, as between the atoms. Most metals' empty p shells aren't projected on, so their neighbours' counts and shares take in part of that weight.", "These states are calculated without spin–orbit coupling, which would split Se 4p and Sn 5p.", "The remaining notes are on the crystal's structure and ground state.", "Without a U, the gap in r²SCAN+rVV10 of a compound with moments on an open d shell can be several times too narrow.", "r²SCAN+rVV10 can choose the wrong magnetic order, or give one to a crystal that really has none."], "caution": "Some of these results are doubtful; see the notes after them.", "structure": {"cell": {"a": 9.835, "c": 15.335}, "sites": [["N", "2a", 0, 0, 0], ["N", "2c", 0, 0.5, 0.25], ["H", "8g", 0.0284, 0.149, 0.0961], ["H", "8g", 0.0512, 0.3611, 0.1517], ["H", "8g", 0.0699, 0.1353, 0.9028], ["H", "8g", 0.0585, 0.7046, 0.2355], ["H", "8g", 0.0908, 0.3751, 0.3453], ["H", "8g", 0.095, 0.8087, 0.0143], ["Mn", "2b", 0, 0, 0.5], ["Sn", "8g", 0.0829, 0.3117, 0.6567], ["C", "8g", 0.0361, 0.6182, 0.1934], ["C", "8g", 0.0549, 0.8887, 0.0562], ["Se", "4f", 0, 0.5, 0.5548], ["Se", "8g", 0.1101, 0.7832, 0.7485], ["Se", "8g", 0.1293, 0.8069, 0.4292]], "relaxed_in": "r²SCAN+rVV10", "starting_structure": "a calculated one from the Materials Project"}, "values": {"filled_shells": {"N 2p": {"electrons_per_atom": 2.3, "centre_eV": -7.66, "lower_mark_eV": -9.2, "upper_mark_eV": -5.6}, "H 1s": {"electrons_per_atom": 0.6, "centre_eV": -6.73, "lower_mark_eV": -10.3, "upper_mark_eV": -5.5}, "Mn 3d": {"electrons_per_atom": 5.3, "centre_eV": -2.51, "lower_mark_eV": -3.5, "upper_mark_eV": -0.7}, "Sn 5s": {"electrons_per_atom": 1.2, "centre_eV": -8.43, "lower_mark_eV": -13.7, "upper_mark_eV": -6.0}, "Sn 5p": {"electrons_per_atom": 1.6, "centre_eV": -3.49, "lower_mark_eV": -4.6, "upper_mark_eV": -2.1}, "C 2p": {"electrons_per_atom": 3.1, "centre_eV": -6.69, "lower_mark_eV": -9.2, "upper_mark_eV": -5.5}, "Se 4p": {"electrons_per_atom": 4.6, "centre_eV": -2.27, "lower_mark_eV": -5.0, "upper_mark_eV": -1.0}}, "shares_within_0.3_eV_of_the_valence_band_top_percent": {"Se 4p": 64, "Mn 3d": 26, "Sn 5p": 2, "C 2p": 1, "Sn 5s": 1, "the rest": 5}, "shares_within_0.3_eV_of_the_conduction_band_bottom_percent": {"Se 4p": 52, "Sn 5s": 32, "Mn 3d": 3, "Sn 5p": 2, "H 1s": 1, "C 2p": 1, "the rest": 9}, "shares_of_the_highest_filled_state_percent": {"Se 4p": 66, "Mn 3d": 25, "Sn 5p": 2, "C 2p": 1, "the rest": 5}, "shares_of_the_lowest_empty_state_percent": {"Se 4p": 49, "Sn 5s": 31, "H 1s": 3, "Sn 5p": 1, "the rest": 15}}, "ground_state": {"method": "r²SCAN+rVV10", "program": "our DFT code", "energy_above_hull_meV_per_atom": 66, "magnetic_order": "antiferromagnetic"}, "notes_on_the_results": {"notes": ["What a shell has below the lowest energy that is counted, as in the 2s bands of N, O and F, is left out, so its count can be short. That limit may run through a band here, so the marks and centres of H 1s may depend on it.", "The remaining notes are on the crystal's structure and ground state.", "The spins lie 9.8 Å or more apart and hardly couple, so they would be paramagnetic at all but the lowest temperatures."]}, "run_times": {"this_property": ["Our DFT code, r²SCAN+rVV10 single point with density of states (98 atoms, 3×3×3 k-mesh, 144-point k-mesh for the density of states, spin-polarised): 22 min on 16 vCPUs (AMD EPYC)."]}}